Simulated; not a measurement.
{"formula": "SrGeSeO6", "space_group": "P-31c", "property": "band gap under pressure", "method": {"name": "r²SCAN, from cells of slightly less and more volume with the shape and atoms relaxed, at 0 K", "program": "dft", "known_error": "In our tests of r²SCAN on nine mostly stiff crystals without moments, the gap's dE/d ln V was on average 1.0 eV from the measured one and its dE/dP 7 meV per GPa, though a soft crystal's error per GPa can be many times that."}, "notes": ["The remaining notes are on the crystal's structure and ground state.", "The gap in r²SCAN is typically 20 to 30% too narrow, by our tests."], "values": {"gap_slope_with_pressure_meV_per_GPa": 53.8, "gap_slope_with_log_volume_eV": -6.1, "least_direct_gap_slope_with_log_volume_eV": -6.14, "hydrostatic_bulk_modulus_GPa": 113}, "structure": {"cell": {"a": 4.904, "c": 10.881}, "sites": [["Sr", "2b", 0, 0, 0], ["Ge", "2c", "1/3", "2/3", 0.25], ["Se", "2d", "2/3", "1/3", 0.25], ["O", "12i", 0.0132, 0.3884, 0.6545]], "relaxed_in": "r²SCAN", "starting_structure": "a calculated one from the Alexandria database"}, "ground_state": {"method": "r²SCAN", "program": "dft", "energy_above_hull_meV_per_atom": 112, "band_gap_eV": 3.62, "magnetic_order": "none"}, "notes_on_the_results": {"notes": ["With 2% less and more volume (steps of 0.02 in ln V), and the shape and atoms relaxed, the pressure changes by +2.37 and −2.16 GPa, which is a bulk modulus of 113 GPa. Each 1% of volume changes a by 0.20% and c by 0.59%.", "The r²SCAN gap changes by +123 meV when squeezed and by −121 meV when stretched, so dE/d ln V is −6.10 eV and dE/dP is 53.8 meV per GPa.", "The least direct gap changes by +124 meV when squeezed and by −122 meV when stretched, so its dE/d ln V is −6.14 eV and its dE/dP is 54.3 meV per GPa."]}, "run_times": {"this_property": ["r²SCAN relaxation in a fixed cell, 5 runs (18 atoms, 256 k-points): from 7 s (1 step) to 25 s (4 steps) on 16 vCPUs, summing to 65 s.", "r²SCAN single point with band energies, 3 runs (18 atoms, 48 k-points, bands at 30 k-points): 14 to 15 s each on 4 vCPUs (Intel Xeon), summing to 44 s.", "Together these used 20 vCPU-minutes."]}}